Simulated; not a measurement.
{"material": "amorphous Sc₂O₃ on monolayer WS₂", "family": "amorphous insulators on monolayer channels", "design": {"channel": "WS2", "host": "Sc", "guest": null, "share": 0.3, "nitrogen": 0}, "what": "one periodic stack of amorphous Sc₂O₃ and monolayer WS₂, with two interfaces", "formula": "Sc46W12H8O73S24", "method": "A stack is periodic, with one perfect trigonal prismatic sheet of 12 formula units between the two faces of a film of the insulator. The film was melted and quenched alone by the learned potential PET-MAD, with every mass set to 25 u, and four hydrogens on each face, which extra anions balance (two H₂O in an oxide). Restraints kept it within 21 Å, the anions apart, and each hydrogen on an anion near its face. That potential, with D3's dispersion, laid the sheet on the film and set the stack's height. Then r²SCAN+rVV10 relaxed its atoms for up to about eight steps at Γ, and r²SCAN at one other k-point lined up the sheet and the film's middle by the potentials at their atoms. The insulator's edges are medians over 6 cells of the glass alone, which PET-MAD quenched and r²SCAN relaxed. They are from PBE0 with 1/ε∞ of exact exchange, in one snapshot of PET-MAD's zero-point and 300 K vibrations. The sheet is cut from the 2H crystal, as r²SCAN+rVV10 relaxes that. Its edges are the free sheet's in HSE06, each moved as spin–orbit coupling moves r²SCAN's. The code is our DFT code, but for the crystal, the spin–orbit shifts and the glass's ε∞, which are VASP's.", "check_against_measurements": {"summary": "This method failed its check, against 20 barriers for holes by photoemission on MoS₂ and WS₂ of one or more layers. A change of insulator was 1.31 eV off (root mean square), where 0.5 was allowed and predicting no change gives 1.28. The values were 1.0 eV off, and the worst, one each of TiO₂ and ZnO, 2.5 eV. Three changes of channel on silica were 0.95 eV off, against 0.57. Six conduction edges by internal photoemission were from 0.4 eV too low to 1.4 eV too high. These figures are from before hydrogen was tethered to the anions in the melt. The channel's gap, which the barrier for electrons subtracts, is unchecked, as are the density, the permittivity and the bonds.", "properties": {}}, "caveats": ["The barriers rest on the dipoles of the film's faces, which the potential and the assumed amount of hydrogen set, and the standard errors leave that out. The potential feels no long-range field, and nothing keeps a film unpolarised. So a stack's barriers are for the film's middle, between faces whose own can differ by 2 eV. An insulator that is grown on a sheet may meet it quite differently, and its screening of the sheet's gap isn't included.", "A stack has a gap if r²SCAN gives it over 0.3 eV at its one k-point. The others are averaged in, and the mean is unsound if they are the majority.", "By our own rule, a cell is partly crystallised if its cations' strongest Bragg peak is over half a perfect crystal's. Glassy ones have 0.15 to 0.4 of it, and some lie between.", "The hybrid's gaps of these glasses can miss those of real films by about 2 eV either way. Silica's is 9.9 eV against a measured 8.9 (Afanas'ev and Stesmans, 2000).", "The quick quench leaves defects in some films, such as molecules of water, or silicon with under four anions."], "this_stack": {"electron_barrier_ev": 2.284, "hole_barrier_ev": 1.403, "r2scan_gap_at_one_k_point_ev": 2.281}, "mean_of_all_stacks": {"electron_barrier_ev": 2.327, "hole_barrier_ev": 1.36, "percent_with_a_gap": 100.0}, "partly_crystallised": false, "strongest_bragg_peak_of_the_cations": 0.45, "closest_pair_across_without_hydrogen": {"atoms": "S–Sc", "angstrom": 2.82}, "hydrogens_on_no_anion": 0, "oxygens_with_two_or_more_hydrogens": 0, "quench_ps": 14.4, "structure_from_learned_potential": {"lattice_angstrom": [[10.97, 0.0, 0.0], [-5.485, 9.5, 0.0], [0.0, 0.0, 23.311]], "sites_fractional": [["W", 0.1472, 0.6928, 0.073], ["S", 0.8154, 0.3613, 0.0063], ["S", 0.8146, 0.3603, 0.14], ["W", 0.3149, 0.0282, 0.073], ["S", 0.9808, 0.6947, 0.0072], ["S", 0.9821, 0.6932, 0.1411], ["W", 0.1475, 0.1929, 0.0732], ["S", 0.8164, 0.8608, 0.0069], ["S", 0.8144, 0.8607, 0.1415], ["W", 0.3165, 0.5269, 0.0719], ["S", 0.9809, 0.1928, 0.0061], ["S", 0.9821, 0.1952, 0.1404], ["W", 0.4822, 0.8594, 0.0723], ["S", 0.1483, 0.5264, 0.0057], ["S", 0.1512, 0.5269, 0.138], ["W", 0.4827, 0.3606, 0.0732], ["S", 0.147, 0.0254, 0.0066], ["S", 0.1492, 0.0282, 0.1407], ["W", 0.6486, 0.6944, 0.0734], ["S", 0.3156, 0.359, 0.0058], ["S", 0.3157, 0.3602, 0.1392], ["W", 0.8152, 0.0269, 0.0738], ["S", 0.4828, 0.694, 0.0053], ["S", 0.4802, 0.6925, 0.1397], ["W", 0.6479, 0.194, 0.0731], ["S", 0.3145, 0.86, 0.0061], ["S", 0.3149, 0.8611, 0.1386], ["W", 0.8153, 0.5278, 0.0737], ["S", 0.4821, 0.1939, 0.0061], ["S", 0.4813, 0.1936, 0.1403], ["W", 0.9816, 0.8604, 0.0746], ["S", 0.6494, 0.5276, 0.0064], ["S", 0.6484, 0.5279, 0.1404], ["W", 0.9816, 0.3596, 0.0728], ["S", 0.6491, 0.0274, 0.0063], ["S", 0.6463, 0.0275, 0.1401], ["Sc", 0.2955, 0.6728, 0.4269], ["Sc", 0.4541, 0.9144, 0.2413], ["Sc", 0.491, 0.2486, 0.3123], ["O", 0.384, 0.1435, 0.5049], ["O", 0.3274, 0.8638, 0.462], ["O", 0.2433, 0.5177, 0.567], ["O", 0.1495, 0.1802, 0.5948], ["O", 0.5172, 0.666, 0.7351], ["O", 0.0184, 0.8225, 0.6986], ["Sc", 0.3413, 0.2059, 0.5772], ["O", 0.9405, 0.0307, 0.7072], ["O", 0.211, 0.0367, 0.7518], ["O", 0.0079, 0.8768, 0.3731], ["O", 0.07, 0.6308, 0.7345], ["O", 0.0037, 0.3453, 0.3639], ["Sc", 0.8188, 0.1982, 0.5186], ["Sc", 0.1393, 0.8619, 0.4338], ["O", 0.8056, 0.8154, 0.5581], ["O", 0.0921, 0.0061, 0.4754], ["O", 0.2977, 0.5066, 0.3784], ["O", 0.4176, 0.4041, 0.6073], ["O", 0.8466, 0.0823, 0.5853], ["O", 0.6919, 0.2124, 0.6596], ["O", 0.7951, 0.1977, 0.2785], ["O", 0.0393, 0.7921, 0.8141], ["Sc", 0.1137, 0.0309, 0.669], ["Sc", 0.956, 0.0123, 0.415], ["Sc", 0.3279, 0.6498, 0.7528], ["O", 0.0226, 0.3222, 0.6753], ["O", 0.9016, 0.5929, 0.3216], ["O", 0.283, 0.1998, 0.2834], ["O", 0.8583, 0.8479, 0.2873], ["O", 0.2719, 0.754, 0.8064], ["Sc", 0.4219, 0.9706, 0.3765], ["Sc", 0.1505, 0.3089, 0.3146], ["O", 0.2829, 0.0337, 0.3837], ["Sc", 0.2044, 0.3712, 0.6322], ["O", 0.5774, 0.1106, 0.4244], ["Sc", 0.5037, 0.0168, 0.6637], ["Sc", 0.7167, 0.8283, 0.7215], ["Sc", 0.4884, 0.026, 0.5076], ["Sc", 0.7221, 0.3362, 0.7364], ["O", 0.5885, 0.8531, 0.2615], ["Sc", 0.1192, 0.3475, 0.4386], ["Sc", 0.7939, 0.983, 0.2843], ["O", 0.4796, 0.0582, 0.2975], ["Sc", 0.9861, 0.0197, 0.5466], ["O", 0.2563, 0.558, 0.6761], ["O", 0.1537, 0.7091, 0.3766], ["Sc", 0.0606, 0.5667, 0.8183], ["O", 0.7401, 0.6871, 0.6746], ["O", 0.1139, 0.5227, 0.4633], ["Sc", 0.2865, 0.1816, 0.4378], ["Sc", 0.0846, 0.9857, 0.2965], ["O", 0.9184, 0.3758, 0.575], ["O", 0.6118, 0.3679, 0.253], ["O", 0.6464, 0.2307, 0.5351], ["O", 0.2446, 0.284, 0.7078], ["O", 0.1658, 0.4682, 0.7933], ["Sc", 0.5334, 0.5437, 0.6746], ["Sc", 0.0782, 0.2759, 0.7603], ["Sc", 0.473, 0.5056, 0.4167], ["O", 0.4681, 0.6712, 0.4692], ["O", 0.8354, 0.3382, 0.4499], ["Sc", 0.6584, 0.8848, 0.5796], ["O", 0.7687, 0.5432, 0.4193], ["Sc", 0.9082, 0.7355, 0.619], ["O", 0.8395, 0.4817, 0.7942], ["Sc", 0.8056, 0.7054, 0.3527], ["O", 0.656, 0.9741, 0.5], ["Sc", 0.3286, 0.7081, 0.6146], ["O", 0.1199, 0.671, 0.6053], ["O", 0.5688, 0.3994, 0.7181], ["Sc", 0.8733, 0.6554, 0.7486], ["O", 0.469, 0.3234, 0.3937], ["Sc", 0.7439, 0.3725, 0.5993], ["O", 0.3119, 0.7369, 0.2717], ["O", 0.3619, 0.1154, 0.6491], ["Sc", 0.9534, 0.5344, 0.4046], ["O", 0.0624, 0.9225, 0.5959], ["O", 0.1442, 0.8724, 0.2571], ["Sc", 0.0071, 0.9651, 0.7884], ["Sc", 0.8384, 0.1387, 0.6679], ["O", 0.0076, 0.1318, 0.2761], ["Sc", 0.6281, 0.848, 0.4288], ["O", 0.6563, 0.9474, 0.6711], ["Sc", 0.4421, 0.6695, 0.308], ["O", 0.313, 0.4735, 0.2668], ["O", 0.009, 0.4979, 0.2499], ["O", 0.0369, 0.1374, 0.8194], ["O", 0.7805, 0.0121, 0.3722], ["Sc", 0.0377, 0.5167, 0.6661], ["Sc", 0.3844, 0.2191, 0.7247], ["Sc", 0.4275, 0.5336, 0.5379], ["O", 0.5928, 0.648, 0.3553], ["O", 0.6996, 0.3185, 0.3522], ["Sc", 0.1125, 0.6971, 0.2895], ["O", 0.8438, 0.2215, 0.7588], ["O", 0.3534, 0.8331, 0.6952], ["O", 0.1358, 0.1937, 0.3854], ["O", 0.4687, 0.9209, 0.5857], ["Sc", 0.2029, 0.8399, 0.7479], ["O", 0.9963, 0.6842, 0.4742], ["O", 0.2977, 0.3606, 0.477], ["O", 0.5199, 0.1336, 0.7527], ["O", 0.8342, 0.5693, 0.5627], ["Sc", 0.6397, 0.3335, 0.4431], ["Sc", 0.7926, 0.2084, 0.3751], ["Sc", 0.7852, 0.6581, 0.4929], ["O", 0.0611, 0.6297, 0.8976], ["O", 0.8122, 0.7952, 0.7843], ["O", 0.4642, 0.8094, 0.3742], ["Sc", 0.0302, 0.5647, 0.5342], ["O", 0.7891, 0.8105, 0.4373], ["O", 0.8388, 0.493, 0.6752], ["O", 0.5122, 0.6856, 0.6027], ["Sc", 0.7951, 0.4041, 0.2766], ["O", 0.5803, 0.5025, 0.4942], ["O", 0.962, 0.1623, 0.4765], ["H", 0.3282, 0.4583, 0.2273], ["H", 0.0582, 0.4787, 0.2203], ["H", 0.8909, 0.2307, 0.2659], ["H", 0.2925, 0.2221, 0.243], ["H", 0.0422, 0.7608, 0.8534], ["H", 0.4975, 0.0779, 0.7871], ["H", 0.8098, 0.1652, 0.793], ["H", 0.1554, 0.6912, 0.911]]}, "structure_after_r2scan": {"lattice_angstrom": [[10.97, 0.0, 0.0], [-5.485, 9.5, 0.0], [0.0, 0.0, 23.311]], "sites_fractional": [["W", 0.1446, 0.7037, 0.0695], ["S", 0.8125, 0.3724, 0.0021], ["S", 0.8124, 0.371, 0.1368], ["W", 0.3127, 0.0393, 0.0692], ["S", 0.9785, 0.7058, 0.003], ["S", 0.9793, 0.704, 0.138], ["W", 0.1451, 0.204, 0.0691], ["S", 0.8139, 0.8722, 0.0029], ["S", 0.8121, 0.8716, 0.1379], ["W", 0.3139, 0.5379, 0.0684], ["S", 0.9782, 0.2037, 0.0019], ["S", 0.9799, 0.2058, 0.1369], ["W", 0.4793, 0.8706, 0.0689], ["S", 0.1463, 0.5378, 0.0019], ["S", 0.1487, 0.5377, 0.135], ["W", 0.4804, 0.3713, 0.0692], ["S", 0.1443, 0.0367, 0.0023], ["S", 0.1469, 0.0397, 0.1373], ["W", 0.6465, 0.7051, 0.0697], ["S", 0.3129, 0.37, 0.0015], ["S", 0.3132, 0.3707, 0.1356], ["W", 0.8128, 0.0383, 0.0701], ["S", 0.4808, 0.7052, 0.0014], ["S", 0.4784, 0.7032, 0.1364], ["W", 0.6452, 0.2051, 0.0694], ["S", 0.3116, 0.8709, 0.0022], ["S", 0.3126, 0.8724, 0.1361], ["W", 0.8129, 0.5389, 0.07], ["S", 0.4794, 0.2048, 0.0016], ["S", 0.4788, 0.2047, 0.137], ["W", 0.9793, 0.8713, 0.0709], ["S", 0.6471, 0.5389, 0.0022], ["S", 0.6455, 0.5382, 0.1372], ["W", 0.9792, 0.3711, 0.069], ["S", 0.6465, 0.0383, 0.0024], ["S", 0.6442, 0.0385, 0.1369], ["Sc", 0.2957, 0.6692, 0.4271], ["Sc", 0.4545, 0.9172, 0.2415], ["Sc", 0.4956, 0.2492, 0.3136], ["O", 0.3839, 0.1391, 0.505], ["O", 0.329, 0.8617, 0.4617], ["O", 0.244, 0.5116, 0.5679], ["O", 0.1504, 0.1735, 0.5964], ["O", 0.5177, 0.6619, 0.7363], ["O", 0.0182, 0.8166, 0.7007], ["Sc", 0.3421, 0.2001, 0.5784], ["O", 0.9415, 0.0275, 0.7096], ["O", 0.2118, 0.0301, 0.7531], ["O", 0.0081, 0.8738, 0.3754], ["O", 0.0719, 0.6246, 0.7355], ["O", 0.0032, 0.3466, 0.3655], ["Sc", 0.8184, 0.1944, 0.5206], ["Sc", 0.1393, 0.8583, 0.4353], ["O", 0.8058, 0.8113, 0.5588], ["O", 0.0924, 0.0035, 0.4768], ["O", 0.2963, 0.5007, 0.3793], ["O", 0.4179, 0.3984, 0.6081], ["O", 0.8466, 0.0775, 0.5866], ["O", 0.693, 0.2081, 0.6608], ["O", 0.7973, 0.1981, 0.2794], ["O", 0.039, 0.7851, 0.8152], ["Sc", 0.1138, 0.0265, 0.6711], ["Sc", 0.9548, 0.0096, 0.4173], ["Sc", 0.3272, 0.644, 0.7539], ["O", 0.0228, 0.3159, 0.6758], ["O", 0.9037, 0.593, 0.322], ["O", 0.2875, 0.2053, 0.2865], ["O", 0.8634, 0.853, 0.2898], ["O", 0.2692, 0.7451, 0.8089], ["Sc", 0.4214, 0.9677, 0.3772], ["Sc", 0.1528, 0.3133, 0.3167], ["O", 0.2806, 0.0301, 0.3835], ["Sc", 0.2044, 0.365, 0.6328], ["O", 0.5782, 0.1086, 0.4249], ["Sc", 0.5035, 0.0119, 0.6647], ["Sc", 0.7167, 0.8242, 0.7231], ["Sc", 0.4884, 0.0219, 0.5085], ["Sc", 0.7203, 0.3311, 0.7371], ["O", 0.5907, 0.8567, 0.2609], ["Sc", 0.12, 0.3447, 0.4406], ["Sc", 0.7974, 0.9859, 0.2857], ["O", 0.4827, 0.0582, 0.2988], ["Sc", 0.9865, 0.0149, 0.5484], ["O", 0.2584, 0.5513, 0.6769], ["O", 0.1546, 0.7063, 0.3774], ["Sc", 0.0581, 0.5574, 0.8183], ["O", 0.7402, 0.6833, 0.6758], ["O", 0.1149, 0.5201, 0.4645], ["Sc", 0.2866, 0.1785, 0.4383], ["Sc", 0.0911, 0.9916, 0.3008], ["O", 0.9173, 0.3709, 0.5765], ["O", 0.6162, 0.3667, 0.253], ["O", 0.6446, 0.2259, 0.5371], ["O", 0.2413, 0.2732, 0.7084], ["O", 0.1643, 0.4606, 0.7933], ["Sc", 0.5334, 0.5415, 0.6749], ["Sc", 0.0767, 0.2668, 0.7609], ["Sc", 0.4743, 0.5041, 0.4166], ["O", 0.4687, 0.6667, 0.4693], ["O", 0.8349, 0.3366, 0.4521], ["Sc", 0.6588, 0.88, 0.5805], ["O", 0.7695, 0.5423, 0.4194], ["Sc", 0.9092, 0.7284, 0.621], ["O", 0.8393, 0.4762, 0.7949], ["Sc", 0.808, 0.7048, 0.3535], ["O", 0.6562, 0.9713, 0.501], ["Sc", 0.3287, 0.7025, 0.6159], ["O", 0.119, 0.6638, 0.6064], ["O", 0.5688, 0.3945, 0.7183], ["Sc", 0.872, 0.65, 0.7497], ["O", 0.4703, 0.3208, 0.3948], ["Sc", 0.7429, 0.3685, 0.6008], ["O", 0.3138, 0.74, 0.2718], ["O", 0.3648, 0.1115, 0.6501], ["Sc", 0.9535, 0.5305, 0.4049], ["O", 0.0614, 0.9161, 0.5979], ["O", 0.1499, 0.879, 0.2595], ["Sc", 0.0082, 0.9585, 0.7907], ["Sc", 0.8381, 0.1333, 0.6692], ["O", 0.011, 0.1362, 0.277], ["Sc", 0.6284, 0.8466, 0.4294], ["O", 0.6561, 0.9422, 0.6719], ["Sc", 0.4469, 0.6727, 0.307], ["O", 0.3108, 0.4765, 0.2661], ["O", 0.0113, 0.5024, 0.2479], ["O", 0.0376, 0.1312, 0.8213], ["O", 0.7814, 0.0115, 0.3734], ["Sc", 0.0376, 0.5096, 0.6672], ["Sc", 0.3845, 0.2134, 0.726], ["Sc", 0.4277, 0.5276, 0.5381], ["O", 0.5931, 0.6467, 0.3548], ["O", 0.7025, 0.3199, 0.3533], ["Sc", 0.1137, 0.7, 0.2903], ["O", 0.8444, 0.2168, 0.7597], ["O", 0.3541, 0.8267, 0.6971], ["O", 0.1337, 0.1896, 0.3862], ["O", 0.4689, 0.9154, 0.5868], ["Sc", 0.2031, 0.8334, 0.7501], ["O", 0.9958, 0.6808, 0.4751], ["O", 0.2987, 0.3577, 0.4776], ["O", 0.5207, 0.1296, 0.7538], ["O", 0.8343, 0.5639, 0.5633], ["Sc", 0.6394, 0.3337, 0.4453], ["Sc", 0.7905, 0.2063, 0.3773], ["Sc", 0.7874, 0.6562, 0.4939], ["O", 0.0598, 0.6278, 0.898], ["O", 0.8122, 0.7899, 0.7855], ["O", 0.4639, 0.806, 0.3742], ["Sc", 0.0276, 0.5588, 0.5349], ["O", 0.7874, 0.807, 0.438], ["O", 0.8394, 0.4904, 0.6763], ["O", 0.5124, 0.68, 0.6035], ["Sc", 0.7993, 0.4035, 0.2777], ["O", 0.5817, 0.4964, 0.4944], ["O", 0.9618, 0.1598, 0.4779], ["H", 0.3336, 0.4572, 0.2284], ["H", 0.0677, 0.4798, 0.2234], ["H", 0.8946, 0.2306, 0.2686], ["H", 0.2949, 0.2258, 0.2459], ["H", 0.04, 0.7502, 0.8542], ["H", 0.5006, 0.0729, 0.7878], ["H", 0.8095, 0.1604, 0.7939], ["H", 0.1571, 0.6913, 0.9075]]}, "definitions": "The barrier for holes is the channel's valence edge less the insulator's, and that for electrons is the insulator's conduction edge less the channel's. By our own rule, the glass's valence edge passes over one filled level for every 20 anions, which in oxides usually puts it 0.2 to 0.7 eV under the highest, and with nitrogen can put it further. Its conduction edge passes over up to as many empty levels that are spread over fewer than ten atoms.", "run_times": ["r²SCAN and HSE06 on the channel in our DFT code, 2 runs (3 to 12 atoms): 22 to 28 s each on 16 vCPUs (AMD EPYC, Intel Xeon).", "melt, quench and vibrations of the glass with PET-MAD, 6 runs (105 atoms): 959 to 2,937 s each on 4 vCPUs (AMD EPYC, Intel Xeon).", "r²SCAN relaxation of the glass in our DFT code, 6 runs (105 atoms): 75 to 466 s each on 16 vCPUs (AMD EPYC, Intel Xeon).", "levels of the glass in our DFT code, once with HSE06 and twice with dielectric-dependent PBE0, 6 runs (105 atoms): 253 to 497 s each on 16 vCPUs (AMD EPYC).", "melt and quench of the film with PET-MAD, 16 runs (127 atoms): 1,315 to 2,535 s each on 4 vCPUs (AMD EPYC, Intel Xeon).", "relaxation of the sheet on the film with PET-MAD and D3, 16 runs (163 atoms): 338 to 581 s each on 4 vCPUs (AMD EPYC).", "r²SCAN+rVV10 relaxation of the stack in our DFT code, 16 runs (163 atoms): 59 to 122 s each on 16 vCPUs (AMD EPYC, Intel Xeon)."]}